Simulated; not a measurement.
{"formula": "NaCu6InO8", "space_group": "Pm-3", "property": "relaxed structure and formation energy", "method": {"name": "r²SCAN+U (U = 3 eV on Cu)", "program": "dft", "known_error": "On oxides, oxysalts and halides of mono- and divalent Cu in our tests, each left out of the fit of its elements' energies, it missed measured formation enthalpies by 0.02 eV per atom on average. Its competing phases and elements may have used any of our builds. Put on one zero, their energies agreed within 0.13 meV per atom in nine of ten, but about one magnetic run in fifty ended in another state."}, "notes": ["A learned potential took the relaxation's first steps, and DFT finished it. No distortion of lower symmetry was looked for, except any that an order of spins or orbitals brings, so the crystal may be unstable against one.", "The hull is built from a list of measured and predicted phases of these elements, in the same method. Most of those were relaxed by a learned potential and then loosely by DFT, which in a few left the potential's cell as it was.", "The energies of the metals with a U, and of O₂, F₂ and Cl₂, each have a shift that is fitted to measured formation enthalpies.", "The formation energy is relative to bcc Na, Cu's fitted energy, tetragonal In and O₂'s fitted energy.", "Our list of phases has no other structure of this formula, so none was compared.", "Its gap is called direct or indirect in the zone of the magnetic cell, which is twice as large as the crystal's primitive cell and folds its bands.", "In our tests on ten oxides and oxychlorides of divalent Cu, the gap in r²SCAN with a U missed measured ones by 0.4 eV on average, and was from 1.0 too narrow to 0.4 too wide.", "r²SCAN+U can choose the wrong magnetic order, or give one to a crystal that really has none."], "caution": "Some of these results are doubtful; see the notes after them.", "values": {"formation_energy_eV_per_atom": -1.034, "energy_above_hull_meV_per_atom": 64, "band_gap_eV": 0.9, "gap_is_direct": false, "least_direct_gap_eV": 1.2, "density_g_per_cm3": 6.42, "volume_Å3_per_atom": 10.46, "magnetic_order": "antiferromagnetic", "kind_of_order_is_decided_in_this_method": true, "net_moment_μB_per_formula_unit": 0.0, "dimensions_of_bonding": 3, "is_polar": false, "nearest_neighbours_Å": {"Cu–O": 1.95, "In–O": 2.31, "Na–O": 2.47}, "neighbours": {"Na": "8 O at 2.47 Å [NaO₈ cube]", "Cu": "4 O at 1.95 Å and 2 Cu at 2.71 and 2.81 Å [CuO₄ square, angles 86 to 94°]", "In": "8 O at 2.31 Å [InO₈ cube]", "O": "3 Cu at 1.95 Å, 1 In at 2.31 Å and 1 Na at 2.47 Å"}, "shortest_distances_of_other_pairs_Å": {"Na–Cu": 3.07, "Cu–In": 3.09}, "lowest_mixture_of_other_formulas": [{"formula": "CuO", "space_group": "C2/c", "share_of_atoms": 0.75, "formation_energy_eV_per_atom": -0.813, "structure_is_from": "the Materials Project"}, {"formula": "NaInO2", "space_group": "R-3m", "share_of_atoms": 0.25, "formation_energy_eV_per_atom": -1.954, "structure_is_from": "the Materials Project"}], "energy_above_that_mixture_meV_per_atom": 64}, "structure": {"cell": {"a": 5.51}, "sites": [["Na", "1a", 0, 0, 0], ["Cu", "6f", 0.2455, 0, 0.5], ["In", "1b", 0.5, 0.5, 0.5], ["O", "8i", 0.2583, 0.2583, 0.2583]], "relaxed_in": "r²SCAN+U (U = 3 eV on Cu)", "before_relaxation": {"source": "a calculated one, made by putting other elements into a structure from the Materials Project or the Crystallography Open Database and relaxing it with the learned potential PET-OMat", "space_group": "Pm-3", "cell": {"a": 5.557}, "sites": [["Na", "1a", 0, 0, 0], ["Cu", "6f", 0.2462, 0, 0.5], ["In", "1b", 0.5, 0.5, 0.5], ["O", "8i", 0.2579, 0.2579, 0.2579]]}}, "notes_on_the_results": {"notes": ["Through its 8 O, Na shares edges with 12 Cu, and corners with 8 In. Through its 4 O, Cu shares edges with 2 Na and 2 In, and corners with 8 Cu (Cu–O–Cu 120°). Through its 8 O, In shares edges with 12 Cu, and corners with 8 Na.", "In its magnetic order, a distortion strains the crystal by up to 0.2% and shifts atoms by up to 0.05 Å, which is averaged out in the structure that is given.", "Occupations of the d shells' natural orbitals, out of 1 for each spin, with U = 3 eV on Cu: Cu, majority 1.00 × 3, 0.98, 0.97 and minority 1.00 × 3, 0.97, 0.44.", "The electrons with a U may settle in several states, and this is the lowest that a search found in this cell."]}, "run_times": {"relaxation_and_ground_state": ["The learned potential PET-MAD, first guess at the structure, which DFT may not use (16 atoms): 11 s on 4 vCPUs (AMD EPYC).", "r²SCAN+U single point, 9 runs: from 9 s (16 atoms, 250 k-points, light settings) to 37 s (32 atoms, 16 k-points, spin-polarised, light settings) on 4 vCPUs (Intel Xeon), summing to 2.9 min.", "r²SCAN+U single point, 17 runs (spin-polarised): from 16 s (32 atoms, 5×5×5 k-mesh, light settings) to 60 s (32 atoms, 128 k-points) on 16 vCPUs, summing to 9.4 min.", "r²SCAN+U search for the lowest filling of the orbitals, 3 runs (spin-polarised, light settings): from 30 s to 70 s (both of those: 16 atoms, 3×3×3 k-mesh) on 4 vCPUs (Intel Xeon), summing to 2.2 min.", "r²SCAN+U relaxation, 4 runs (spin-polarised): from 26 s (16 atoms, 250 k-points, 6 steps) to 97 s (16 atoms, 250 k-points, 7 steps) on 16 vCPUs (Intel Xeon), summing to 3.3 min.", "r²SCAN+U single point with band energies, 3 runs (32 atoms, 128 k-points, spin-polarised): from 22 s (bands at 10 k-points) to 3.2 min (bands at 141 k-points) on 16 vCPUs, summing to 4.4 min.", "Together these used 4.9 vCPU-hours."]}}